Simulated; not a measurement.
{"formula": "Sr4Ce3NpN8", "space_group": "R-3m", "property": "orbital make-up of the electronic states", "method": {"name": "r²SCAN, with Löwdin's projections of the states", "program": "our DFT code", "known_error": "In our tests on 61 crystals, our DFT code and VASP agreed within 0.05 eV on a centre and 1 point on a share nine times in ten, but another choice of orbitals often changes a share by 10 to 60% of itself, and typically moves a centre by 0.1 eV, or by 0.3 for an early metal's d and 0.7 for a metal's p."}, "notes": ["Our DFT code projects the states on free atoms' orbitals, made orthogonal by Löwdin's method, and our own script averages over energy, so counts and shares are approximate.", "A shell's centre is the mean energy of the middle 80% of its filled states, over all its element's atoms, and its marks are the means around their 10% and 90% points. Its count includes its share of the bonds, so a formally empty shell has one too.", "What a shell has below the lowest energy that is counted, as in the 2s bands of N, O and F, is left out, so its count can be short.", "Energies are from the valence-band top, and states are counted down to −12 eV. A shell may have gaps between its marks, so its centre is a mean and needn't be a level. Weight in a distant band can pull a mark far out, and the centre too.", "In reality the 5f states of Np are much changed by spin–orbit coupling and by correlation, which are left out, so their figures are only a rough guide.", "The shares of the highest filled and the lowest empty state are means over any states that are degenerate with them. Those within 0.3 eV can differ, since a flatter band nearby can outweigh that state.", "The rest of the states lies in shells that aren't named, such as most elements' outer s, or in no orbital, as between the atoms. Most metals' empty p shells aren't projected on, so their neighbours' counts and shares take in part of that weight.", "The empty d shell of Sr is projected on for the shares, and not for the counts.", "The d shells of Sr, Ce and Np are wide enough to take in part of the neighbours' states, so their weight in the filled states can be too high.", "These states are calculated without spin–orbit coupling, which would split Ce 4f, and could mix or swap the make-up of the band edges.", "The remaining notes are on the crystal's structure and ground state.", "A partly filled 5f shell has several states in r²SCAN, and a calculation can end in one that is up to 0.1 eV per atom above the lowest, with another gap and another ranking of the magnetic orders.", "The ground state's moments on neptunium are the spins alone, without the orbital moments that spin–orbit coupling brings. The real moments on neptunium, and their order, may be quite different, or they may vanish.", "r²SCAN puts the filled 5f levels of neptunium too high and the empty ones too low, so the real gap may be much wider than r²SCAN's.", "The ground state's two gaps alone don't show whether spin–orbit coupling has inverted the bands.", "With spin–orbit coupling a gap in r²SCAN is usually too narrow, unless the bands are inverted, so it needn't be nearer the real one than the gap without.", "r²SCAN can choose the wrong magnetic order, or give one to a crystal that really has none."], "values": {"filled_shells": {"Ce 5d": {"electrons_per_atom": 1.7, "centre_eV": -2.61, "lower_mark_eV": -3.5, "upper_mark_eV": -1.6}, "Ce 4f": {"electrons_per_atom": 0.9, "centre_eV": -1.64, "lower_mark_eV": -2.7, "upper_mark_eV": -0.7}, "Np 6d": {"electrons_per_atom": 1.7, "centre_eV": -2.68, "lower_mark_eV": -3.5, "upper_mark_eV": -1.7}, "Np 5f": {"electrons_per_atom": 3.8, "centre_eV": -0.82, "lower_mark_eV": -2.3, "upper_mark_eV": -0.1}, "N 2p": {"electrons_per_atom": 4.2, "centre_eV": -2.18, "lower_mark_eV": -3.2, "upper_mark_eV": -1.3}}, "shares_within_0.3_eV_of_the_valence_band_top_percent": {"Np 5f": 72, "N 2p": 12, "Ce 4f": 9, "Sr 4d": 4, "Ce 5d": 2, "the rest": 1}, "shares_within_0.3_eV_of_the_conduction_band_bottom_percent": {"Ce 4f": 82, "Sr 4d": 9, "Ce 5d": 4, "Np 5f": 2, "Np 6d": 1, "N 2p": 1, "the rest": 1}, "shares_of_the_highest_filled_state_percent": {"Np 5f": 63, "Ce 4f": 20, "N 2p": 16, "the rest": 2}, "shares_of_the_lowest_empty_state_percent": {"Sr 4d": 57, "Ce 5d": 32, "Np 6d": 7, "N 2p": 2, "the rest": 1}, "other_spins_edge_below_the_valence_band_top_eV": 0.97, "other_spins_edge_above_the_conduction_band_bottom_eV": 0.06, "top_and_bottom_have_opposite_spins": false}, "structure": {"cell": {"a": 7.249, "c": 17.963}, "sites": [["Sr", "3a", 0, 0, 0], ["Sr", "9e", 0.5, 0, 0], ["Ce", "9d", 0.5, 0, 0.5], ["Np", "3b", 0, 0, 0.5], ["N", "6c", 0, 0, 0.2353], ["N", "18h", 0.1638, 0.8362, 0.5688]], "relaxed_in": "r²SCAN", "starting_structure": "a calculated one from the Alexandria database"}, "ground_state": {"method": "r²SCAN", "program": "our DFT code", "energy_above_hull_meV_per_atom": 8, "magnetic_order": "ferromagnetic"}, "run_times": {"this_property": ["Our DFT code, r²SCAN single point with density of states, 2 runs (16 atoms, 5×5×5 k-mesh, 10×10×10 k-mesh for the density of states, spin-polarised): 62 to 66 s each on 16 vCPUs (Intel Xeon).", "Of these, the runs added for the analysis of the shells (methods run: r²SCAN) used 18 vCPU-minutes.", "Of these, the runs added for the analysis of the band edges (methods run: r²SCAN) used 17 vCPU-minutes.", "A calculation may also rest on runs that weren't added for it."]}}